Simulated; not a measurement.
{"material": "amorphous SiO₂/largely crystalline HfO₂ with an oxide layer of 75% Ga and 25% Sm", "family": "dipole layers between amorphous silica and largely crystalline hafnia", "design": {"dopant": "Ga", "codopant": "Sm", "share": 25}, "added_cations_1e14_per_cm2": {"Ga": 5.44, "Sm": 1.81}, "method": "Learned potentials made this structure. NEP89 quenched the two films, and PET-MAD relaxed them, and then, with every mass set to 25 u, melted the middle of the stack at 5000 K, held it at 3200 K for 4.5 ps, cooled it to 1400 K in 9 ps and then to 100 K, and relaxed it. r²SCAN in our DFT code at 500 eV (PAW, Γ point, dipole correction) then relaxed it for up to 12 steps, towards 0.12 eV/Å. Atoms tagged 0 stayed where the potentials put them, and those tagged 2 moved as one body. The undoped stacks' and crystalline oxides' values were calculated beforehand in our DFT code, with the same PAW files. A threshold shift is the vacuum step of a blank, which is the same stack with a layer of HfO₂, less this stack's. The learned potential is poor for open 4f shells, so it melted Y in place of Sm, and only the DFT relaxation tells the two apart. There Sm is trivalent, with its 4f electrons held in the core, so their levels are left out of the gap.", "check_against_measurements": "This method missed its check: for six elements, differences between mean shifts were 0.32 V off, where 0.25 was allowed and predicting no change gives 0.44. That supports a large change's direction, and not its size. The other quantities are unchecked. No measured shift was compared for Ga. No measured shift was compared for Sm.", "limits": "There is no silicon channel, gate metal or fixed charge, and the layer was put at the interface by hand. The potentials have no explicit long-range electrostatics. PET-MAD's energies favour large dipoles more than r²SCAN's do, so it probably exaggerates differences between layers. The slab's free faces can set its gap. The melt's height is fixed by an assumed volume for each oxide, which the added thickness mostly repeats.", "note": "This is one small glass. Its step scatters from glass to glass by 0.6 to 1.2 V, depending on the layer, so only the mean of many is a prediction. A state's shares are as our DFT code divides it among the atoms, and another division would give other shares.", "caution": "Some of these results are doubtful; see the notes after them.", "zero_of_the_shifts": "The blank only adds HfO₂ to HfO₂, which should shift nothing, yet its vacuum step lies 0.26 ± 0.05 V from that of the stack with no layer, for an unknown cause. So the zero of these shifts is unsure by about that much, and those from the blank were mostly more negative than the measured ones. This layer's mean shift is negative from the blank and positive from the stack with no layer, so the calculation doesn't show which way it moves a threshold.", "threshold_shift_of_all_cells_V": {"mean": -0.118, "standard_error": 0.086, "cells": 127, "mean_from_the_stack_with_no_layer": 0.145}, "r2SCAN": {"vacuum_step_hafnia_less_silica_eV": -2.84, "slab_gap_eV": 3.757, "highest_filled_state_shares": {"O": 0.96, "Si": 0.03, "Hf": 0.0, "Ga": 0.0, "Sm": 0.0}, "lowest_empty_state_shares": {"O": 0.39, "Si": 0.0, "Hf": 0.61, "Ga": 0.0, "Sm": 0.0}, "threshold_shift_V": 1.247, "largest_force_left_eV_per_angstrom": 0.104, "dopants": {"Ga": {"effective_coordination_number": 4.08, "oxygen_bond_angstrom": 1.865, "share_of_its_oxygens_on_Si": 0.25, "share_of_its_oxygens_on_Hf": 0.7}, "Sm": {"effective_coordination_number": 4.21, "oxygen_bond_angstrom": 2.305, "share_of_its_oxygens_on_Si": 0.4, "share_of_its_oxygens_on_Hf": 0.5}}, "Si_O_Si_bridges": 44, "oxygens_on_one_Si": 8, "O_O_bonds": 0}, "structure_from_the_learned_potentials": {"cell_angstrom": [10.5, 10.5, 29.0], "elements": "O O O Si O Si O Si O O O Si Si O Si O Si O O Si O O O Si Si O O O Si Si O Si O Si O Si O Si O Si O O Si O Si O O O O Si O O O O O O O O O O Si O Si O Si O O O O O Si O O O O O Hf O Hf Hf Hf Hf O O O O Hf O O Hf O O Hf O O Hf O O Hf O O O Hf O O O O Hf O Hf Hf O O O Hf O Hf O Hf O Hf O O Hf O O O O O O O O O O Hf Hf O Hf O Hf O O Hf O O Ga Sm O O Ga Ga Ga O O O O Ga O O Ga Sm O O O", "tags": "00010110010111000001011011011100011010101001101101001010110000110101000111112111221121212222221222112111212122122211121211122221211211212212211211111111111111111111", "positions_angstrom": [[5.747, 2.725, 7.738], [1.735, 3.892, 5.769], [0.318, 4.396, 7.916], [6.218, 3.044, 9.237], [6.294, 5.914, 7.598], [4.919, 0.526, 9.935], [2.392, 3.726, 9.782], [0.259, 4.372, 6.288], [9.318, 0.576, 5.508], [9.324, 4.876, 12.944], [5.131, 6.697, 5.502], [10.28, 8.199, 11.634], [1.156, 4.727, 9.365], [8.978, 1.645, 12.436], [8.843, 1.992, 6.168], [10.344, 5.91, 5.885], [7.461, 5.685, 8.7], [9.013, 8.357, 6.147], [1.593, 8.544, 7.872], [6.049, 6.656, 11.159], [6.5, 4.325, 5.547], [4.784, 6.873, 10.203], [8.777, 7.731, 11.958], [5.953, 2.95, 6.149], [1.527, 7.831, 9.293], [5.78, 5.454, 12.21], [3.918, 0.04, 8.734], [0.312, 4.774, 10.78], [0.212, 5.36, 12.321], [4.322, 8.252, 9.481], [9.634, 3.344, 5.678], [9.035, 6.769, 6.349], [1.346, 0.962, 8.54], [3.599, 3.134, 10.746], [5.286, 9.439, 10.176], [6.416, 5.857, 5.968], [0.165, 8.205, 10.058], [2.049, 9.017, 6.389], [6.266, 1.472, 9.782], [10.226, 0.905, 8.571], [7.27, 6.388, 10.129], [4.352, 7.884, 7.841], [3.193, 3.701, 6.497], [1.698, 6.233, 9.115], [5.663, 5.25, 13.789], [0.735, 9.336, 5.532], [2.813, 8.436, 10.061], [4.18, 4.948, 14.36], [9.304, 1.963, 7.737], [7.612, 8.82, 12.276], [8.743, 6.346, 7.922], [9.842, 10.011, 7.844], [3.267, 3.442, 12.275], [4.4, 3.028, 5.584], [0.618, 6.959, 12.271], [3.531, 5.275, 6.978], [5.021, 3.734, 10.115], [2.639, 5.754, 16.362], [7.236, 1.981, 5.833], [2.794, 10.474, 6.496], [9.833, 9.723, 6.244], [7.792, 6.409, 5.394], [9.258, 0.408, 11.5], [7.887, 10.046, 11.244], [3.943, 6.858, 6.604], [9.804, 0.973, 10.096], [7.516, 4.09, 9.017], [1.201, 4.957, 13.623], [2.828, 7.73, 5.791], [3.059, 2.506, 7.619], [2.815, 0.906, 7.849], [6.27, 7.955, 12.087], [3.892, 10.259, 17.951], [7.924, 5.468, 17.854], [0.422, 5.224, 17.698], [0.568, 7.884, 17.783], [0.52, 5.622, 23.176], [3.993, 3.023, 18.013], [9.272, 3.998, 18.12], [0.687, 1.606, 19.556], [2.271, 8.287, 22.071], [7.519, 5.623, 23.176], [2.503, 5.496, 19.179], [2.308, 0.332, 19.742], [7.52, 6.875, 21.592], [7.728, 9.434, 13.739], [9.269, 8.286, 22.074], [5.657, 2.8, 19.991], [7.517, 4.151, 21.788], [5.766, 3.035, 22.078], [0.518, 9.401, 21.788], [9.268, 4.475, 23.603], [7.52, 0.37, 23.182], [7.517, 1.624, 21.6], [2.308, 8.018, 19.816], [0.519, 0.37, 23.182], [5.774, 9.723, 23.603], [2.269, 4.473, 23.605], [2.282, 4.172, 17.586], [2.233, 2.845, 19.931], [7.522, 9.404, 21.784], [4.407, 7.524, 17.62], [7.577, 6.588, 19.504], [0.186, 10.351, 18.723], [5.764, 1.667, 23.554], [5.711, 0.351, 19.472], [2.267, 6.915, 23.543], [0.592, 6.553, 19.374], [5.769, 6.918, 23.546], [4.018, 5.623, 23.174], [7.491, 5.419, 15.9], [4.016, 4.15, 21.786], [9.267, 9.722, 23.606], [9.271, 1.665, 23.554], [2.036, 9.489, 18.219], [9.406, 5.361, 19.742], [5.724, 9.239, 18.063], [2.266, 1.663, 23.556], [9.218, 9.088, 18.116], [5.766, 4.477, 23.6], [3.997, 1.445, 19.406], [5.728, 5.481, 19.472], [0.662, 2.642, 17.704], [2.267, 3.032, 22.08], [0.519, 6.874, 21.59], [4.019, 6.875, 21.59], [2.272, 9.721, 23.601], [9.193, 9.555, 16.177], [9.271, 6.916, 23.548], [9.35, 7.931, 19.904], [6.263, 9.345, 16.228], [0.519, 1.623, 21.598], [9.317, 2.558, 19.803], [7.479, 7.966, 18.077], [9.267, 3.035, 22.079], [4.109, 6.73, 19.497], [4.016, 1.624, 21.598], [5.772, 8.287, 22.071], [7.346, 2.983, 18.072], [4.021, 0.37, 23.181], [4.024, 9.403, 21.787], [7.99, 0.043, 18.542], [7.342, 1.581, 19.513], [0.519, 4.15, 21.788], [10.394, 1.324, 14.816], [1.158, 1.782, 16.03], [8.873, 3.045, 13.933], [1.573, 0.028, 16.452], [0.842, 8.378, 14.737], [0.18, 9.977, 15.134], [2.71, 3.971, 13.905], [7.713, 8.695, 15.357], [2.268, 3.163, 15.587], [5.72, 8.044, 19.942], [6.843, 4.22, 14.281], [3.87, 1.5, 10.739], [4.43, 6.198, 16.118], [9.044, 4.076, 16.007], [5.903, 6.563, 14.826], [5.686, 3.933, 18.359], [0.477, 6.55, 15.53], [10.362, 9.78, 12.106], [5.619, 4.948, 16.797], [8.614, 7.004, 15.485]]}, "structure_after_r2SCAN": {"cell_angstrom": [10.5, 10.5, 29.0], "elements": "O O O Si O Si O Si O O O Si Si O Si O Si O O Si O O O Si Si O O O Si Si O Si O Si O Si O Si O Si O O Si O Si O O O O Si O O O O O O O O O O Si O Si O Si O O O O O Si O O O O O Hf O Hf Hf Hf Hf O O O O Hf O O Hf O O Hf O O Hf O O Hf O O O Hf O O O O Hf O Hf Hf O O O Hf O Hf O Hf O Hf O O Hf O O O O O O O O O O Hf Hf O Hf O Hf O O Hf O O Ga Sm O O Ga Ga Ga O O O O Ga O O Ga Sm O O O", "tags": "00010110010111000001011011011100011010101001101101001010110000110101000111112111221121212222221222112111212122122211121211122221211211212212211211111111111111111111", "positions_angstrom": [[5.747, 2.725, 7.738], [1.735, 3.892, 5.769], [0.318, 4.396, 7.916], [6.229, 3.043, 9.227], [6.294, 5.914, 7.598], [4.937, 0.527, 9.914], [2.403, 3.727, 9.793], [0.259, 4.372, 6.288], [9.318, 0.576, 5.508], [9.499, 4.968, 13.006], [5.131, 6.697, 5.502], [10.332, 8.235, 11.65], [1.191, 4.741, 9.335], [9.028, 1.63, 12.467], [8.843, 1.992, 6.168], [10.344, 5.91, 5.885], [7.461, 5.685, 8.7], [9.013, 8.357, 6.147], [1.593, 8.544, 7.872], [6.108, 6.7, 11.154], [6.5, 4.325, 5.547], [4.816, 6.883, 10.23], [8.836, 7.762, 12.014], [5.953, 2.95, 6.149], [1.56, 7.82, 9.283], [5.936, 5.501, 12.229], [3.918, 0.04, 8.734], [0.377, 4.866, 10.773], [0.358, 5.422, 12.31], [4.343, 8.248, 9.478], [9.634, 3.344, 5.678], [9.035, 6.769, 6.349], [1.346, 0.962, 8.54], [3.634, 3.137, 10.725], [5.306, 9.442, 10.158], [6.416, 5.857, 5.968], [0.202, 8.151, 10.08], [2.049, 9.017, 6.389], [6.285, 1.473, 9.775], [10.226, 0.905, 8.571], [7.311, 6.425, 10.114], [4.352, 7.884, 7.841], [3.193, 3.701, 6.497], [1.759, 6.232, 9.07], [5.856, 5.38, 13.819], [0.735, 9.336, 5.532], [2.837, 8.424, 10.066], [4.393, 5.037, 14.37], [9.304, 1.963, 7.737], [7.662, 8.863, 12.267], [8.743, 6.346, 7.922], [9.842, 10.011, 7.844], [3.377, 3.446, 12.267], [4.4, 3.028, 5.584], [0.692, 7.043, 12.369], [3.531, 5.275, 6.978], [5.041, 3.75, 10.096], [2.933, 6.015, 16.347], [7.236, 1.981, 5.833], [2.794, 10.474, 6.496], [9.833, 9.723, 6.244], [7.792, 6.409, 5.394], [9.304, 0.424, 11.489], [7.953, 10.047, 11.196], [3.943, 6.858, 6.604], [9.833, 1.02, 10.1], [7.516, 4.09, 9.017], [1.423, 5.036, 13.553], [2.828, 7.73, 5.791], [3.059, 2.506, 7.619], [2.815, 0.906, 7.849], [6.319, 8.01, 12.07], [4.206, 10.542, 17.991], [8.199, 5.726, 17.862], [0.738, 5.484, 17.721], [0.876, 8.18, 17.821], [0.843, 5.903, 23.174], [4.296, 3.301, 18.023], [9.574, 4.296, 18.121], [0.99, 1.89, 19.557], [2.594, 8.568, 22.069], [7.841, 5.904, 23.174], [2.839, 5.792, 19.155], [2.605, 0.629, 19.745], [7.843, 7.156, 21.59], [7.764, 9.542, 13.7], [9.592, 8.567, 22.072], [5.986, 3.089, 19.993], [7.84, 4.432, 21.786], [6.089, 3.316, 22.076], [0.841, 9.682, 21.786], [9.59, 4.756, 23.601], [7.843, 0.652, 23.18], [7.84, 1.906, 21.598], [2.634, 8.306, 19.838], [0.842, 0.651, 23.18], [6.096, 10.004, 23.601], [2.592, 4.754, 23.604], [2.578, 4.44, 17.568], [2.541, 3.131, 19.936], [7.844, 9.685, 21.783], [4.723, 7.81, 17.629], [7.888, 6.873, 19.5], [0.464, 10.639, 18.747], [6.087, 1.948, 23.552], [6.017, 0.651, 19.517], [2.59, 7.196, 23.542], [0.913, 6.838, 19.362], [6.092, 7.199, 23.544], [4.34, 5.904, 23.172], [7.74, 5.657, 15.904], [4.338, 4.431, 21.784], [9.59, 10.003, 23.604], [9.593, 1.946, 23.552], [2.34, 9.768, 18.247], [9.712, 5.655, 19.745], [6.068, 9.557, 18.096], [2.589, 1.944, 23.555], [9.532, 9.359, 18.097], [6.089, 4.758, 23.598], [4.301, 1.724, 19.407], [6.04, 5.76, 19.498], [0.964, 2.894, 17.706], [2.59, 3.314, 22.079], [0.841, 7.155, 21.589], [4.342, 7.156, 21.589], [2.594, 10.002, 23.599], [9.481, 9.792, 16.139], [9.594, 7.197, 23.546], [9.651, 8.224, 19.903], [6.582, 9.682, 16.268], [0.842, 1.904, 21.597], [9.619, 2.846, 19.805], [7.801, 8.223, 18.053], [9.59, 3.316, 22.078], [4.429, 7.016, 19.492], [4.339, 1.905, 21.597], [6.094, 8.568, 22.07], [7.64, 3.236, 18.05], [4.344, 0.651, 23.179], [4.346, 9.684, 21.786], [8.237, 0.278, 18.525], [7.664, 1.851, 19.502], [0.842, 4.431, 21.787], [10.71, 1.519, 14.814], [1.442, 2.008, 16.052], [9.022, 3.087, 13.993], [1.862, 0.254, 16.474], [1.139, 8.602, 14.675], [0.511, 10.181, 15.133], [2.943, 4.079, 13.874], [7.966, 8.95, 15.355], [2.521, 3.403, 15.61], [6.053, 8.331, 19.944], [7.048, 4.396, 14.362], [3.892, 1.506, 10.719], [4.701, 6.49, 16.139], [9.344, 4.376, 16.031], [6.094, 6.74, 14.802], [5.99, 4.209, 18.374], [0.698, 6.667, 15.31], [10.423, 9.815, 12.086], [5.883, 5.242, 16.841], [8.823, 7.247, 15.451]]}, "notes_on_the_results": {"known_limit": "Where our DFT code holds a lanthanide's 4f shell in the core, it uses pslibrary's PAW files with an added f projector. That projector was set by agreement with VASP, so a repeat in VASP isn't wholly independent. "}, "run_times": ["melt and quench of 2 cells with the learned potential PET-MAD, 64 runs (164 atoms): 2,119 to 5,181 s each on 4 vCPUs (AMD EPYC, Intel Xeon).", "r²SCAN relaxation in our DFT code, 128 runs (164 atoms): 123 to 855 s each on 16 vCPUs (AMD EPYC, Intel Xeon).", "HSE06 single point in our DFT code, 4 runs (164 atoms): 440 to 937 s each on 16 vCPUs (AMD EPYC, Intel Xeon)."]}